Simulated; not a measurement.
{"material": "amorphous SiO₂/largely crystalline HfO₂ with an oxide layer of B, at 10.9×10¹⁴ cations/cm²", "family": "thinner and thicker dipole layers between amorphous silica and largely crystalline hafnia", "design": {"dopant": "B", "codopant": null, "share": 50, "cations": 12}, "added_cations_1e14_per_cm2": {"B": 10.88}, "method": "Learned potentials made this structure. NEP89 quenched the two films, and PET-MAD relaxed them, and then, with every mass set to 25 u, melted the middle of the stack at 5000 K, held it at 3200 K for 4.5 ps, cooled it to 1400 K in 9 ps and then to 100 K, and relaxed it. r²SCAN at 500 eV (PAW, Γ point, dipole correction) then relaxed it for up to 12 steps, towards 0.12 eV/Å. Atoms tagged 0 stayed where the potentials put them, and those tagged 2 moved as one body. The undoped stacks' and crystalline oxides' values were calculated beforehand in the DFT code, with the same PAW files. A threshold shift is the vacuum step of a blank, which is the same stack with a layer of HfO₂, less this stack's. The blank's layer has as many cations as this one. What HSE06 adds to the blank is taken from a blank with eight. No cell was tested for whether bonds still join the silica to the hafnia.", "check_against_measurements": "At this dose the method failed its check. With La, Al and Y, mean shifts from the blank were 0.37 V off, where predicting no shift gives 0.29, though the three came out in the measured order. From the stack with no layer, which wasn't the check's zero, they were 0.20 V off. The measured values were interpolated or scaled from other doses, and the other elements and quantities are unchecked at this one. No measured shift was compared for B.", "limits": "There is no silicon channel, gate metal or fixed charge, and the layer was put at the interface by hand. The potentials have no explicit long-range electrostatics. PET-MAD's energies favour large dipoles more than r²SCAN's do, so it probably exaggerates differences between layers. The slab's free faces can set its gap. The melt's height is fixed by an assumed volume for each oxide, which the added thickness mostly repeats.", "note": "This is one small glass. Its step scatters from glass to glass by 0.6 to 1.2 V, depending on the layer, so only the mean of many is a prediction. A state's shares are as the DFT code divides it among the atoms, and another division would give other shares.", "zero_of_the_shifts": "The blank only adds HfO₂ to HfO₂, which should shift nothing, yet its vacuum step lies 0.41 ± 0.05 V from that of the stack with no layer, for an unknown cause. So the zero of these shifts is unsure by about that much, and those from the blank were mostly more negative than the measured ones. This layer's mean shift is negative from the blank and positive from the stack with no layer, so the calculation doesn't show which way it moves a threshold.", "threshold_shift_of_all_cells_V": {"mean": -0.184, "standard_error": 0.105, "cells": 127, "mean_from_the_stack_with_no_layer": 0.22}, "r2SCAN": {"vacuum_step_hafnia_less_silica_eV": -2.342, "slab_gap_eV": 3.813, "highest_filled_state_shares": {"O": 0.94, "Si": 0.0, "Hf": 0.02, "B": 0.04}, "lowest_empty_state_shares": {"O": 0.43, "Si": 0.0, "Hf": 0.57, "B": 0.0}, "threshold_shift_V": 0.296, "largest_force_left_eV_per_angstrom": 0.095, "dopants": {"B": {"effective_coordination_number": 2.99, "oxygen_bond_angstrom": 1.372, "share_of_its_oxygens_on_Si": 0.22, "share_of_its_oxygens_on_Hf": 0.44}}, "Si_O_Si_bridges": 45, "oxygens_on_one_Si": 6, "O_O_bonds": 0}, "structure_from_the_learned_potentials": {"cell_angstrom": [10.5, 10.5, 30.0], "elements": "O O O O Si O O Si O O O Si O O Si O O Si O O O O O O O O O O Si O Si O Si O O Si O Si O O O O Si O Si O O Si O O Si Si Si O O Si O O O O O Si Si O Si Si O Si Si Si O O O O O O O O O O Hf Hf Hf Hf Hf O Hf O O Hf Hf O O O O O O O O Hf O O O Hf Hf O Hf O O Hf Hf O Hf O O Hf O O O O O O Hf O O Hf Hf Hf O O Hf Hf Hf O Hf O O O O O O O O O O O B O O B O O O O O O O O B B B B O O B B O O B B O O B B", "tags": "010000101011000010001100101101100111011101101010101010001111111000110110212121212221211122121222221122121221111222212111122112112111222211111221111111111111111111111111111111", "positions_angstrom": [[1.927, 1.31, 7.826], [6.942, 8.758, 11.848], [3.949, 4.829, 6.055], [0.362, 1.265, 5.706], [1.901, 1.433, 6.194], [4.692, 8.739, 5.571], [6.408, 6.302, 12.431], [2.369, 4.428, 6.185], [0.225, 1.305, 12.552], [0.579, 6.617, 7.629], [9.073, 5.181, 14.233], [5.382, 5.21, 11.852], [9.398, 4.539, 7.406], [5.057, 4.369, 8.256], [8.849, 8.543, 6.251], [2.846, 0.21, 5.679], [0.727, 9.268, 12.525], [0.757, 1.27, 8.943], [10.086, 7.746, 5.53], [2.122, 8.178, 6.05], [8.779, 10.182, 12.791], [8.857, 6.947, 12.623], [7.41, 8.107, 5.618], [7.438, 3.297, 8.632], [5.264, 2.337, 9.894], [5.612, 6.641, 6.865], [4.828, 7.807, 9.542], [2.352, 6.755, 9.6], [5.364, 5.053, 6.825], [1.206, 6.742, 11.949], [3.594, 1.316, 13.041], [6.166, 9.104, 7.689], [8.04, 3.655, 7.154], [2.632, 1.709, 11.799], [0.19, 5.266, 9.759], [8.978, 8.171, 9.442], [9.86, 1.13, 8.138], [10.303, 10.38, 13.232], [5.0, 1.069, 12.301], [0.731, 2.508, 10.051], [2.357, 2.89, 5.632], [8.657, 9.626, 10.073], [7.528, 7.237, 11.751], [6.804, 4.389, 6.344], [1.157, 1.443, 11.246], [1.598, 4.3, 7.641], [3.076, 8.46, 11.424], [5.981, 8.136, 6.382], [7.178, 0.904, 11.099], [1.528, 5.65, 5.431], [5.601, 1.062, 10.809], [9.491, 1.085, 6.551], [6.019, 3.643, 9.348], [8.904, 10.156, 6.099], [3.611, 9.394, 7.877], [0.962, 7.053, 6.112], [4.868, 4.107, 12.903], [10.475, 7.866, 9.93], [7.969, 7.088, 10.169], [1.084, 0.194, 10.14], [6.239, 4.556, 10.646], [7.904, 10.016, 11.458], [3.624, 7.265, 10.455], [8.875, 8.168, 7.825], [4.966, 9.235, 8.768], [0.256, 5.11, 8.144], [4.087, 5.979, 11.304], [0.903, 6.622, 10.333], [3.306, 9.262, 6.278], [1.868, 8.154, 12.481], [5.104, 10.341, 9.888], [8.444, 2.309, 6.331], [2.609, 6.588, 24.507], [2.785, 0.251, 20.941], [2.605, 1.338, 24.51], [9.676, 0.612, 16.902], [6.107, 9.028, 24.566], [2.359, 9.151, 17.645], [4.354, 1.378, 22.556], [2.625, 5.308, 20.92], [9.608, 5.216, 23.036], [4.358, 2.631, 24.14], [0.858, 7.88, 24.138], [9.18, 2.451, 17.515], [7.856, 7.88, 24.137], [9.505, 0.228, 20.937], [0.771, 4.392, 19.782], [6.112, 0.006, 21.002], [7.856, 1.38, 22.555], [0.858, 2.63, 24.139], [0.785, 0.993, 20.239], [2.608, 9.028, 24.569], [3.576, 2.552, 14.097], [0.859, 4.102, 22.75], [0.853, 1.379, 22.554], [2.608, 3.779, 24.567], [9.606, 6.584, 24.508], [7.855, 6.63, 22.553], [5.472, 3.554, 16.649], [1.038, 7.644, 20.558], [6.106, 6.587, 24.508], [9.608, 3.776, 24.561], [1.455, 4.777, 15.921], [2.61, 10.466, 23.041], [7.77, 7.795, 20.62], [6.107, 1.338, 24.51], [6.107, 5.217, 23.037], [7.509, 9.319, 19.152], [9.67, 4.81, 20.913], [7.806, 4.503, 20.167], [7.742, 0.884, 20.201], [7.857, 9.353, 22.75], [6.107, 10.467, 23.04], [9.608, 9.024, 24.561], [6.108, 3.778, 24.565], [3.834, 8.091, 17.033], [4.355, 6.628, 22.551], [4.963, 6.578, 18.27], [5.194, 9.335, 18.323], [0.156, 4.203, 17.806], [1.958, 2.762, 20.309], [4.357, 4.101, 22.75], [4.357, 7.879, 24.138], [3.159, 7.964, 20.223], [6.787, 2.679, 20.407], [7.858, 2.631, 24.138], [5.885, 2.744, 18.396], [4.441, 9.592, 20.226], [4.357, 9.351, 22.751], [6.486, 5.749, 16.565], [3.879, 2.44, 20.669], [4.411, 6.216, 20.301], [9.609, 10.466, 23.038], [0.861, 9.353, 22.751], [2.608, 5.216, 23.038], [7.857, 4.103, 22.749], [10.331, 6.365, 16.75], [6.116, 5.307, 21.009], [0.9, 9.426, 19.519], [10.102, 8.761, 16.602], [3.029, 6.479, 16.325], [9.608, 1.334, 24.51], [0.856, 6.627, 22.553], [4.603, 1.297, 19.268], [7.857, 6.343, 19.405], [6.747, 7.886, 17.381], [1.583, 9.945, 18.418], [3.155, 10.458, 13.794], [5.653, 7.94, 20.642], [2.653, 5.375, 15.629], [7.034, 4.181, 14.963], [2.602, 8.137, 13.935], [9.077, 3.346, 15.752], [9.661, 8.004, 20.982], [7.704, 3.858, 18.283], [7.462, 1.367, 18.239], [10.439, 10.342, 14.819], [1.525, 0.792, 18.367], [0.464, 5.157, 16.795], [9.192, 6.486, 13.866], [10.036, 10.073, 16.107], [6.132, 6.644, 17.494], [4.558, 3.934, 19.522], [9.721, 7.441, 14.698], [3.956, 3.854, 13.903], [8.416, 4.243, 14.981], [4.228, 9.031, 15.379], [9.892, 2.405, 19.519], [10.076, 7.509, 16.019], [6.523, 8.899, 18.291], [0.905, 6.28, 19.253], [3.496, 4.888, 14.66], [6.29, 4.47, 16.07], [3.358, 9.221, 14.357]]}, "structure_after_r2SCAN": {"cell_angstrom": [10.5, 10.5, 30.0], "elements": "O O O O Si O O Si O O O Si O O Si O O Si O O O O O O O O O O Si O Si O Si O O Si O Si O O O O Si O Si O O Si O O Si Si Si O O Si O O O O O Si Si O Si Si O Si Si Si O O O O O O O O O O Hf Hf Hf Hf Hf O Hf O O Hf Hf O O O O O O O O Hf O O O Hf Hf O Hf O O Hf Hf O Hf O O Hf O O O O O O Hf O O Hf Hf Hf O O Hf Hf Hf O Hf O O O O O O O O O O O B O O B O O O O O O O O B B B B O O B B O O B B O O B B", "tags": "010000101011000010001100101101100111011101101010101010001111111000110110212121212221211122121222221122121221111222212111122112112111222211111221111111111111111111111111111111", "positions_angstrom": [[1.927, 1.31, 7.826], [6.985, 8.847, 11.842], [3.949, 4.829, 6.055], [0.362, 1.265, 5.706], [1.901, 1.433, 6.194], [4.692, 8.739, 5.571], [6.488, 6.367, 12.426], [2.369, 4.428, 6.185], [0.287, 1.412, 12.511], [0.579, 6.617, 7.629], [9.487, 5.372, 14.204], [5.484, 5.272, 11.819], [9.398, 4.539, 7.406], [5.057, 4.369, 8.256], [8.849, 8.543, 6.251], [2.846, 0.21, 5.679], [0.741, 9.344, 12.507], [0.757, 1.27, 8.943], [10.086, 7.746, 5.53], [2.122, 8.178, 6.05], [8.818, 10.313, 12.756], [8.911, 7.119, 12.666], [7.41, 8.107, 5.618], [7.438, 3.297, 8.632], [5.264, 2.414, 9.956], [5.612, 6.641, 6.865], [4.853, 7.829, 9.576], [2.392, 6.75, 9.632], [5.364, 5.053, 6.825], [1.204, 6.81, 11.956], [3.644, 1.404, 13.019], [6.166, 9.104, 7.689], [8.04, 3.655, 7.154], [2.687, 1.863, 11.794], [0.2, 5.3, 9.762], [9.019, 8.212, 9.435], [9.86, 1.13, 8.138], [10.346, 10.497, 13.18], [5.02, 1.038, 12.281], [0.744, 2.554, 10.001], [2.357, 2.89, 5.632], [8.713, 9.675, 10.06], [7.588, 7.333, 11.769], [6.804, 4.389, 6.344], [1.228, 1.549, 11.215], [1.598, 4.3, 7.641], [3.096, 8.497, 11.43], [5.981, 8.136, 6.382], [7.199, 0.961, 11.043], [1.528, 5.65, 5.431], [5.617, 1.092, 10.786], [9.491, 1.085, 6.551], [6.035, 3.681, 9.347], [8.904, 10.156, 6.099], [3.611, 9.394, 7.877], [0.962, 7.053, 6.112], [5.055, 4.086, 12.819], [10.527, 7.91, 9.901], [8.025, 7.146, 10.197], [1.154, 0.252, 10.166], [6.309, 4.674, 10.574], [7.948, 10.095, 11.427], [3.652, 7.283, 10.488], [8.875, 8.168, 7.825], [4.966, 9.235, 8.768], [0.256, 5.11, 8.144], [4.14, 6.027, 11.368], [0.925, 6.652, 10.329], [3.306, 9.262, 6.278], [1.875, 8.223, 12.476], [5.121, 10.391, 9.84], [8.444, 2.309, 6.331], [3.107, 6.799, 24.414], [3.281, 0.465, 20.856], [3.103, 1.55, 24.417], [10.166, 0.831, 16.925], [6.604, 9.239, 24.473], [2.816, 9.279, 17.564], [4.852, 1.589, 22.463], [3.121, 5.521, 20.832], [10.105, 5.428, 22.943], [4.855, 2.842, 24.047], [1.356, 8.091, 24.044], [9.64, 2.684, 17.42], [8.354, 8.092, 24.044], [9.992, 0.459, 20.834], [1.242, 4.579, 19.666], [6.615, 0.205, 20.908], [8.354, 1.592, 22.462], [1.355, 2.841, 24.045], [1.284, 1.199, 20.127], [3.105, 9.24, 24.476], [3.719, 2.633, 14.088], [1.356, 4.313, 22.656], [1.351, 1.59, 22.461], [3.105, 3.99, 24.474], [10.104, 6.796, 24.415], [8.352, 6.841, 22.46], [5.91, 3.745, 16.54], [1.525, 7.838, 20.459], [6.603, 6.798, 24.415], [10.105, 3.987, 24.468], [1.793, 5.069, 15.782], [3.107, 10.678, 22.948], [8.27, 8.026, 20.52], [6.604, 1.549, 24.417], [6.605, 5.428, 22.944], [7.974, 9.508, 19.024], [10.158, 5.002, 20.818], [8.282, 4.715, 20.078], [8.22, 1.096, 20.098], [8.354, 9.564, 22.657], [6.605, 10.678, 22.947], [10.105, 9.236, 24.468], [6.605, 3.99, 24.471], [4.288, 8.262, 16.902], [4.853, 6.839, 22.458], [5.46, 6.773, 18.188], [5.662, 9.526, 18.201], [0.576, 4.439, 17.693], [2.453, 2.971, 20.208], [4.854, 4.312, 22.657], [4.854, 8.09, 24.045], [3.647, 8.178, 20.143], [7.274, 2.88, 20.321], [8.355, 2.842, 24.045], [6.342, 2.947, 18.28], [4.933, 9.8, 20.121], [4.855, 9.562, 22.658], [6.913, 5.942, 16.425], [4.372, 2.648, 20.579], [4.901, 6.436, 20.208], [10.106, 10.678, 22.945], [1.359, 9.564, 22.658], [3.105, 5.427, 22.944], [8.354, 4.314, 22.656], [10.658, 6.594, 16.681], [6.596, 5.514, 20.918], [1.382, 9.625, 19.437], [10.453, 8.972, 16.583], [3.5, 6.605, 16.297], [10.105, 1.546, 24.417], [1.354, 6.839, 22.46], [5.096, 1.493, 19.196], [8.351, 6.56, 19.335], [7.206, 8.078, 17.244], [2.077, 10.116, 18.327], [3.122, 10.57, 13.774], [6.146, 8.159, 20.557], [3.054, 5.548, 15.566], [7.401, 4.379, 14.796], [2.615, 8.242, 13.937], [9.399, 3.485, 15.646], [10.157, 8.22, 20.919], [8.137, 4.084, 18.205], [7.932, 1.588, 18.146], [10.505, 10.535, 14.759], [2.079, 0.965, 18.276], [0.83, 5.416, 16.691], [9.378, 6.691, 13.867], [10.348, 10.276, 16.087], [6.592, 6.837, 17.367], [5.047, 4.121, 19.424], [9.821, 7.682, 14.714], [4.189, 3.902, 13.865], [8.781, 4.411, 14.863], [4.415, 9.138, 15.184], [10.423, 2.642, 19.407], [10.333, 7.735, 15.981], [6.988, 9.089, 18.162], [1.386, 6.474, 19.157], [3.887, 4.982, 14.641], [6.688, 4.668, 15.922], [3.408, 9.327, 14.283]]}, "run_times": ["melt and quench of 2 cells with the learned potential PET-MAD, 64 runs (174 atoms): 2,327 to 4,877 s each on 4 vCPUs (AMD EPYC, Intel Xeon).", "r²SCAN relaxation, 128 runs (174 atoms): 106 to 581 s each on 16 vCPUs (AMD EPYC, Intel Xeon).", "HSE06 single point, 4 runs (174 atoms): 406 to 969 s each on 16 vCPUs (AMD EPYC, Intel Xeon)."]}